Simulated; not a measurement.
{"material": "amorphous Si₇₁Zr₂₀B₉ oxide", "family": "silicate glasses and oxynitrides", "design": {"base": "Si", "second": "B", "second_percent": 9, "third": "Zr", "third_percent": 20, "fourth": null, "fourth_percent": 0, "nitrogen": 0}, "nominal_atomic_percent": {"B": 3.05, "O": 66.16, "Si": 24.03, "Zr": 6.77}, "method": "One cell of this glass, which learned potentials quenched from the melt and DFT then relaxed. One cell's values scatter about the glass's. Springs kept the hot anions from pairing. So fast a quench leaves more disorder than a real glass has, and the composition may really crystallise or unmix. VASP then calculated the cells in r²SCAN+rVV10 at one k-point, without spin. A cell counts as relaxed if no force is over 0.15 eV/Å. A learned potential proposes how the ions follow a strain or a field, and directions in which it slides are pinned. That can leave one cell's modulus a fifth too high. The moduli are Voigt's averages, an upper bound. Neighbours are counted within 1.32 times the cation's usual distance to its three nearest anions, and their means are over the cations. The mean bond length averages each kind of bond's median. The formation energy is from the elements' crystals and molecules, whose runs had their own cutoff and k-meshes, with no correction. The electrons' responses are plain r²SCAN's. The spectrum is of independent electrons on a finer mesh, with the empty bands raised by HSE06's shift. Tauc's line is fitted where α is 30,000 to 200,000 per cm, and no gap is given where it ends well below the cells' lowest transitions. The index is at 633 nm, from ε∞ in a finite field, with that spectrum's dispersion.", "check_against_measurements": {"summary": "Against measurements on dense films and bulk glasses of oxides and oxynitrides, this method's mean error, and its root-mean-square error in a change, were: density 1% low and 5% (45 cases); Young's modulus 18% low and 21% (29 cases); index 1% high and 3% (34 cases); dielectric constant κ 3% low and 37% (76 cases); Tauc gap 13% low and 23% (31 cases, and 1 with no value). Over amorphous materials of all sorts, they were 1% high and 2% for 50 bond lengths, and 1% high and 13% for 53 coordination numbers. No formation energy or thermal conductivity was compared.", "properties": {"density": {"bar": "met", "least_change_taken_as_resolved": "12%"}, "Young's modulus": {"bar": "missed, with an error in a change of 21% (23% among films), against a bar of 11% and 64% for predicting no change", "least_change_taken_as_resolved": "26%"}, "refractive index": {"bar": "missed, with an error in a change of 4.1% among films, against a bar of 3.5% and 19% for predicting no change", "least_change_taken_as_resolved": "7%"}, "dielectric constant κ": {"bar": "missed, with an error in a change of 37% (45% among films), against a bar of 15% and 90% for predicting no change", "least_change_taken_as_resolved": "57%"}, "Tauc gap": {"bar": "missed, with an error in a change of 23%, against a bar of 9% and 39% for predicting no change", "least_change_taken_as_resolved": "26%"}, "mean bond length": {"bar": "missed, with an error in a change of 2.7% among films, against a bar of 2% and 22% for predicting no change", "least_change_taken_as_resolved": "4%"}, "mean coordination number": {"bar": "missed, with an error in a change of 13% (15% among films), against a bar of 10% and 69% for predicting no change", "least_change_taken_as_resolved": "17%"}}}, "atoms_in_the_cell": {"B": 2, "O": 65, "Si": 24, "Zr": 7}, "density_g_per_cm3": 2.572, "youngs_modulus_gpa": 52.507, "mean_coordination": 4.091, "mean_bond_length_angstrom": 1.708, "formation_energy_ev_per_atom": -3.037, "static_dielectric_constant": 4.883, "refractive_index": 1.551, "tauc_gap_ev": 5.863, "bulk_modulus_gpa": 27.659, "shear_modulus_gpa": 22.181, "electronic_dielectric_constant": 2.368, "hse06_gap_between_levels_at_gamma_ev": 6.002, "failures": [], "structure_from_the_learned_potential": {"cubic_cell_side_angstrom": 11.58, "positions_angstrom": {"B": [[2.981, 6.286, 9.006], [3.994, 4.063, 9.498]], "O": [[2.324, 2.791, 7.094], [6.164, 10.741, 6.733], [0.004, 3.626, 1.492], [10.011, 8.362, 8.846], [4.121, 0.815, 7.408], [5.629, 10.478, 0.93], [6.999, 6.098, 2.172], [8.518, 11.35, 1.338], [3.008, 5.008, 9.048], [1.551, 9.304, 3.129], [8.805, 6.169, 9.431], [4.894, 10.818, 4.448], [9.11, 4.503, 1.882], [2.754, 7.92, 0.674], [2.405, 1.461, 9.346], [5.878, 1.399, 5.507], [0.597, 8.526, 10.42], [4.371, 1.57, 3.309], [2.66, 3.393, 4.021], [8.467, 6.985, 6.93], [0.57, 10.253, 5.334], [9.45, 0.675, 4.06], [4.847, 8.024, 2.939], [5.641, 5.914, 8.065], [4.616, 9.149, 10.367], [1.617, 0.262, 7.113], [7.337, 4.038, 8.85], [9.71, 9.14, 11.402], [3.83, 3.51, 1.67], [10.409, 3.156, 3.785], [10.26, 1.773, 0.201], [7.485, 4.907, 11.376], [0.21, 1.309, 5.106], [8.082, 8.723, 2.157], [11.524, 1.193, 2.451], [7.109, 8.636, 11.334], [10.316, 1.53, 9.104], [10.966, 10.643, 9.597], [4.781, 3.517, 8.554], [2.305, 10.883, 10.905], [10.621, 11.49, 7.039], [9.508, 3.747, 10.206], [7.289, 8.279, 8.611], [8.592, 11.181, 8.613], [8.057, 1.459, 10.439], [6.524, 11.091, 10.328], [6.742, 0.496, 3.058], [7.213, 9.517, 4.473], [2.845, 7.513, 8.966], [8.966, 6.841, 0.632], [2.004, 6.444, 3.482], [6.565, 1.223, 8.204], [5.272, 3.999, 3.865], [5.298, 8.491, 5.841], [11.075, 5.642, 3.197], [1.271, 1.654, 0.158], [3.814, 1.372, 11.545], [0.769, 5.389, 5.539], [6.024, 2.399, 0.662], [4.086, 3.87, 10.804], [6.273, 4.001, 6.386], [4.024, 5.212, 5.814], [6.393, 6.219, 4.991], [0.023, 7.785, 4.638], [10.438, 9.761, 3.358]], "Si": [[0.221, 9.305, 4.069], [5.505, 4.861, 5.216], [4.498, 2.783, 0.384], [5.494, 0.713, 4.064], [5.872, 9.901, 5.368], [2.41, 0.896, 10.876], [10.726, 9.111, 10.116], [8.121, 5.555, 1.151], [8.271, 4.76, 9.962], [9.569, 2.157, 10.394], [2.626, 1.348, 7.746], [4.031, 3.152, 3.219], [8.491, 8.389, 0.589], [7.417, 0.421, 9.322], [0.017, 2.048, 1.075], [10.171, 11.579, 8.567], [0.549, 6.321, 4.227], [10.544, 4.253, 2.589], [0.364, 0.046, 6.121], [5.906, 9.702, 11.096], [5.659, 0.692, 6.964], [10.762, 1.567, 3.86], [8.721, 7.483, 8.475], [6.053, 4.351, 7.948]], "Zr": [[8.661, 10.644, 3.174], [2.324, 4.212, 5.742], [6.773, 0.526, 0.942], [6.485, 7.37, 7.035], [2.88, 7.967, 2.595], [6.641, 7.611, 3.377], [2.566, 8.941, 10.626]]}}, "structure_relaxed_by_dft": {"cubic_cell_side_angstrom": 11.53, "positions_angstrom": {"B": [[2.995, 6.226, 8.938], [4.012, 4.028, 9.431]], "O": [[2.328, 2.76, 7.091], [6.163, 10.712, 6.684], [0.01, 3.602, 1.501], [9.974, 8.359, 8.793], [4.095, 0.757, 7.428], [5.597, 10.414, 0.931], [6.933, 6.042, 2.121], [8.458, 11.323, 1.338], [3.002, 4.948, 8.982], [1.514, 9.265, 3.042], [8.791, 6.154, 9.353], [4.812, 10.764, 4.442], [9.047, 4.446, 1.848], [2.798, 7.841, 0.642], [2.394, 1.449, 9.354], [5.779, 1.419, 5.484], [0.63, 8.471, 10.344], [4.316, 1.561, 3.264], [2.603, 3.378, 4.019], [8.407, 6.992, 6.865], [0.612, 10.233, 5.266], [9.37, 0.678, 4.091], [4.83, 8.015, 2.975], [5.615, 5.86, 8.071], [4.637, 9.102, 10.265], [1.59, 0.242, 7.129], [7.359, 3.993, 8.764], [9.72, 9.097, 11.371], [3.778, 3.519, 1.647], [10.331, 3.155, 3.783], [10.277, 1.738, 0.168], [7.446, 4.885, 11.274], [0.193, 1.335, 5.126], [8.061, 8.688, 2.147], [11.447, 1.175, 2.476], [7.115, 8.609, 11.268], [10.283, 1.532, 9.021], [10.952, 10.617, 9.569], [4.781, 3.452, 8.485], [2.356, 10.819, 10.923], [10.56, 11.377, 6.99], [9.522, 3.754, 10.162], [7.248, 8.259, 8.585], [8.558, 11.121, 8.602], [8.041, 1.494, 10.387], [6.496, 11.076, 10.299], [6.681, 0.468, 3.064], [7.125, 9.429, 4.475], [2.87, 7.455, 8.895], [8.94, 6.793, 0.628], [1.982, 6.419, 3.467], [6.545, 1.243, 8.163], [5.211, 3.996, 3.832], [5.157, 8.479, 5.917], [10.992, 5.636, 3.17], [1.344, 1.632, 0.248], [3.89, 1.381, 11.487], [0.716, 5.375, 5.526], [6.047, 2.461, 0.729], [4.159, 3.89, 10.74], [6.262, 3.994, 6.326], [3.978, 5.185, 5.804], [6.323, 6.224, 4.969], [0.004, 7.772, 4.611], [10.362, 9.744, 3.343]], "Si": [[0.209, 9.28, 4.021], [5.454, 4.851, 5.184], [4.522, 2.818, 0.39], [5.417, 0.704, 4.049], [5.782, 9.836, 5.361], [2.459, 0.883, 10.88], [10.711, 9.078, 10.066], [8.072, 5.507, 1.113], [8.268, 4.741, 9.879], [9.569, 2.158, 10.333], [2.611, 1.32, 7.755], [3.965, 3.145, 3.197], [8.486, 8.35, 0.584], [7.393, 0.446, 9.286], [0.045, 2.019, 1.097], [10.135, 11.517, 8.521], [0.52, 6.302, 4.206], [10.48, 4.233, 2.574], [0.366, 0.04, 6.099], [5.899, 9.663, 11.039], [5.624, 0.695, 6.942], [10.686, 1.569, 3.88], [8.689, 7.476, 8.409], [6.05, 4.304, 7.897]], "Zr": [[8.578, 10.615, 3.181], [2.27, 4.19, 5.748], [6.716, 0.547, 0.937], [6.412, 7.352, 7.033], [2.871, 7.934, 2.57], [6.633, 7.559, 3.339], [2.597, 8.886, 10.556]]}}, "run_times": ["melt and quench on the learned potential PET-MAD-S 1.6 (with VASP's single points, to correct its pressure), 6 runs (98 to 103 atoms): 6,332 to 8,855 s each on 4 vCPUs (AMD EPYC).", "r²SCAN+rVV10 relaxation in VASP, 6 runs (98 to 103 atoms): 296 to 762 s each on 16 vCPUs (AMD EPYC, Intel Xeon).", "r²SCAN response to a field in VASP, 4 runs (98 to 103 atoms): 759 to 3,387 s each on 16 vCPUs (AMD EPYC, Intel Xeon).", "r²SCAN+rVV10 force constants in VASP, 4 runs (98 to 103 atoms): 474 to 570 s each on 16 vCPUs (AMD EPYC, Intel Xeon).", "r²SCAN+rVV10 elastic constants in VASP, 6 runs (98 to 103 atoms): 629 to 1,182 s each on 16 vCPUs (AMD EPYC, Intel Xeon).", "HSE06 levels in VASP, 4 runs (98 to 103 atoms): 159 to 238 s each on 16 vCPUs (AMD EPYC, Intel Xeon).", "r²SCAN optical spectrum in VASP, 4 runs (98 to 103 atoms): 385 to 1,317 s each on 16 vCPUs (AMD EPYC, Intel Xeon)."]}